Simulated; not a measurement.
{"formula": "YRh4Ga2Al", "space_group": "R-3m", "property": "relaxed structure and formation energy", "method": {"name": "r²SCAN", "program": "dft", "known_error": "On alloys and other crystals with few anions or none in our tests, it missed measured formation enthalpies by 0.05 eV per atom and volumes by 1.5% on average. Its competing phases and elements may have used any of our builds. Put on one zero, their energies agreed within 0.13 meV per atom in nine of ten, but about one magnetic run in fifty ended in another state."}, "notes": ["A learned potential took the relaxation's first steps, and DFT finished it. No distortion of lower symmetry was looked for, except any that an order of spins or orbitals brings, so the crystal may be unstable against one.", "The hull is built from a list of measured and predicted phases of these elements, in the same method. Most of those were relaxed by a learned potential and then loosely by DFT, which in a few left the potential's cell as it was.", "In our tests the cohesive energies of 22 transition metals missed by 0.4 eV per atom on average, and a compound carries its elements' errors in proportion.", "The states at the Fermi level are averaged over about 0.1 eV.", "A label such as Rh1 counts that element's sites, in the structure's order.", "The formation energy is relative to hcp Y (ferromagnetic in r²SCAN, unlike the real metal; the moments lower that metal by about 40 meV per Y atom), fcc Rh, α-Ga and fcc Al.", "Our list of phases has no other structure of this formula, so none was compared."], "values": {"formation_energy_eV_per_atom": -0.887, "energy_above_hull_meV_per_atom": 41, "cohesive_energy_eV_per_atom": 5.28, "band_gap_eV": 0.0, "states_at_fermi_level_per_eV_per_atom": 0.24, "unenhanced_sommerfeld_coefficient_mJ_per_K2_per_mol_of_atoms": 0.57, "density_g_per_cm3": 9.21, "volume_Å3_per_atom": 15.03, "magnetic_order": "none", "dimensions_of_bonding": 3, "is_polar": false, "nearest_neighbours_Å": {"Rh–Al": 2.46, "Rh–Ga": 2.58, "Y–Rh": 2.79}, "neighbours": {"Y": "8 Rh (6 at 2.79 and 2 at 2.89 Å) and 6 Ga at 3.16 Å", "Rh1": "4 Ga (1 at 2.58 and 3 at 2.68 Å), 3 Al at 2.63 Å, 1 Y at 2.89 Å and 6 Rh (3 at 2.98 and 3 at 3.00 Å)", "Rh2": "1 Al at 2.46 Å, 4 Ga (3 at 2.60 and 1 at 3.17 Å), 3 Y at 2.79 Å and 3 Rh at 3.00 Å", "Ga": "8 Rh (7 at 2.58 to 2.68 and 1 at 3.17 Å), 3 Al at 3.06 Å and 3 Y at 3.16 Å", "Al": "8 Rh (2 at 2.46 and 6 at 2.63 Å) [cube]"}, "lowest_mixture_of_other_formulas": [{"formula": "Y2Rh5Ga3", "space_group": "R-3m", "share_of_atoms": 0.625, "formation_energy_eV_per_atom": -0.872, "structure_is_by_analogy": true}, {"formula": "Rh2GaAl", "space_group": "P4/mmm", "share_of_atoms": 0.25, "formation_energy_eV_per_atom": -0.947, "structure_is_by_analogy": true}, {"formula": "RhAl", "space_group": "Pm-3m", "share_of_atoms": 0.125, "formation_energy_eV_per_atom": -1.167, "structure_is_from": "the Materials Project"}], "energy_above_that_mixture_meV_per_atom": 41}, "structure": {"cell": {"a": 4.332, "c": 22.2}, "sites": [["Y", "3a", 0, 0, 0], ["Rh", "6c", 0, 0, 0.1302], ["Rh", "6c", 0, 0, 0.3891], ["Ga", "6c", 0, 0, 0.2464], ["Al", "3b", 0, 0, 0.5]], "relaxed_in": "r²SCAN", "before_relaxation": {"source": "a calculated one from the Alexandria database", "space_group": "R-3m", "cell": {"a": 4.386, "c": 22.188}, "sites": [["Y", "3a", 0, 0, 0], ["Rh", "6c", 0, 0, 0.1303], ["Rh", "6c", 0, 0, 0.3878], ["Ga", "6c", 0, 0, 0.2475], ["Al", "3b", 0, 0, 0.5]]}}, "notes_on_the_results": {"notes": ["No lower state came from starting with parallel spins."]}, "run_times": {"relaxation_and_ground_state": ["The learned potential PET-MAD, first guess at the structure, which DFT may not use (8 atoms): 11 s on 4 vCPUs (AMD EPYC).", "r²SCAN single point, 5 runs (8 atoms): from 6 s (256 k-points, light settings) to 15 s (864 k-points) on 4 vCPUs, summing to 50 s.", "r²SCAN relaxation (8 atoms, 392 k-points, 6 steps): 10 s on 16 vCPUs (AMD EPYC).", "r²SCAN single point with band energies (8 atoms, 392 k-points, bands at 229 k-points): 11 s on 16 vCPUs (AMD EPYC).", "Together these used 9.7 vCPU-minutes."]}}